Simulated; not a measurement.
{"formula": "MnAsF2", "space_group": "P2_1/m", "property": "magnetic ground state among collinear orders", "method": {"name": "r²SCAN+U+rVV10 (U = 1.7 eV on Mn)", "program": "dft", "known_error": "On oxides and halides with a U in our tests, it told rightly whether a magnet has a net moment or is an antiferromagnet in 158 of 184, missed measured ordered moments by 0.3 μB on average, and gave an order to 10 of 11 that really have none. Its competing phases and elements may have used any of our builds. Put on one zero, their energies agreed within 0.13 meV per atom in nine of ten, but about one magnetic run in fifty ended in another state."}, "notes": ["The moments are spins alone, and a site's is that within a sphere whose radius is about 0.4 of its atom's shortest bond.", "A label such as F2 counts that element's sites, in the structure's order.", "In our tests on five chlorides and bromides, the gap in r²SCAN with a U was up to 1.5 eV too narrow. We have tested no fluoride, whose gap may be several eV too narrow."], "caution": "Some of these results are doubtful; see the notes after them.", "values": {"magnetic_order": "antiferromagnetic", "kind_of_order_is_decided_in_this_method": false, "net_moment_μB_per_formula_unit": 0.0, "site_moments_μB": {"Mn": [4.26, -4.26], "As": [0.13, -0.13], "F2": [0.08, -0.08], "F1": [0.07, -0.07]}, "list_of_orders_from_another_structure_or_filling": [{"order": "spins opposed in half of the Mn–Mn pairs at 3.06 Å and none at 8.59 Å", "energy_meV_per_magnetic_atom": -10.6}, {"order": "spins opposed in all of the Mn–Mn pairs at 3.06 Å and all at 8.59 Å", "energy_meV_per_magnetic_atom": -1.0}, {"order": "spins opposed in all of the Mn–Mn pairs at 3.06 Å and none at 8.59 Å", "energy_meV_per_magnetic_atom": -0.8}, {"order": "spins opposed in 1/4 of the Mn–Mn pairs at 3.06 Å and all at 8.59 Å", "energy_meV_per_magnetic_atom": 0.0}, {"order": "parallel spins", "energy_meV_per_magnetic_atom": 0}, {"order": "the ground state's order (spins opposed in none of the Mn–Mn pairs at 3.06 Å and all at 8.59 Å)", "energy_meV_per_magnetic_atom": 1.2}]}, "structure": {"cell": {"a": 5.694, "b": 3.381, "c": 7.672, "beta": 102.19}, "sites": [["Mn", "2e", 0.2453, 0.25, 0.4767], ["As", "2e", 0.1395, 0.25, 0.9934], ["F", "2e", 0.6039, 0.25, 0.6314], ["F", "2e", 0.868, 0.25, 0.3864]], "relaxed_in": "r²SCAN+U+rVV10 (U = 1.7 eV on Mn)", "starting_structure": "a calculated one from the Alexandria database"}, "ground_state": {"method": "r²SCAN+U+rVV10", "program": "dft", "energy_above_hull_meV_per_atom": 210}, "notes_on_the_results": {"notes": ["By their coarse meshes of k-points, the list's energies can be several meV off.", "The runs in the list of orders had another structure, spin state or filling of the orbitals than the ground state, so their energies don't measure the coupling of its spins.", "The crystal's relaxation began in space group R-3m with 4 atoms in the primitive cell, and didn't keep that symmetry.", "The magnetic order is undecided, since the orders that were compared may have ended in different structures or states. The values are for the one that ends lowest. Spins are parallel out to 6.76 Å, and opposed in all of the Mn–Mn pairs at 7.45 Å and in all at 7.67 Å. The spins form alternating (001) layers, 7.5 Å apart.", "This is the lowest state found from 15 collinear starts. The list's distances and energies, per Mn, are from rougher runs with fewer k-points, on the structure to which parallel spins first relaxed. With the two compared states relaxed and with the full k-points, this state lies 12.2 meV per Mn below parallel spins. The order that is lowest in the list ends 6.5 meV per Mn above this one. The list leaves out further rough runs on this state's own structure, in which the closest order of another kind lies 16.4 meV per Mn above it. The list leaves out further states, from +0.3 up.", "This order ends lower than in the list, after a relaxation that strains the crystal by up to 17.1% and shifts atoms by up to 0.59 Å.", "Parallel spins end 1125 meV per Mn lower from a later start than from their first one, which may come from another structure, other moments or another filling of the orbitals."]}}